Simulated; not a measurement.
{"formula": "CsTi3O(PO4)(P2O7)2", "space_group": "Cm", "property": "spin–orbit splittings at the band edges", "method": {"name": "r²SCAN with spin–orbit coupling", "program": "dft", "known_error": "In our tests on 11 semiconductors with no atom heavier than tellurium, r²SCAN's split-off energies were typically 5% under the measured ones (in Carrier and Wei, arXiv:cond-mat/0403409), while its gaps are usually too narrow, and its spin splittings have had only one test against measurement (Sakano et al., arXiv:1205.3005)."}, "notes": ["The bands, and so the gap, were made self-consistent with spin–orbit coupling, with no atom moved.", "Coordinates of k are in the reciprocal axes of the conventional cell.", "The remaining notes are on the crystal's structure and ground state.", "In a wide-gap oxide of Ti, V, Nb, Ta, Mo or W, the gap in r²SCAN is typically 0 to 15% below the measured edge of absorption, by our tests."], "structure": {"cell": {"a": 9.378, "b": 14.194, "c": 6.338, "beta": 105.8}, "sites": [["Cs", "2a", -0.0006, 0, 0.002], ["Ti", "2a", 0.3319, 0, 0.6798], ["Ti", "4b", 0.2309, 0.3769, 0.3431], ["P", "2a", 0.4283, 0, 0.221], ["P", "4b", 0.0975, 0.185, 0.5246], ["P", "4b", 0.1338, 0.3537, 0.794], ["O", "2a", 0.3251, 0, 0.3718], ["O", "2a", 0.3287, 0, 0.9845], ["O", "2a", 0.7829, 0, 0.3394], ["O", "4b", 0.024, 0.4109, 0.2623], ["O", "4b", 0.0965, 0.2454, 0.7384], ["O", "4b", 0.1717, 0.2408, 0.3825], ["O", "4b", 0.1792, 0.0954, 0.6191], ["O", "4b", 0.2177, 0.3558, 0.0341], ["O", "4b", 0.2345, 0.3878, 0.6584], ["O", "4b", 0.4374, 0.3374, 0.4119], ["O", "4b", 0.4864, 0.0955, 0.7432]], "relaxed_in": "r²SCAN", "starting_structure": "a calculated one from the Materials Project"}, "values": {"r²SCAN_gap_without_the_coupling_eV": 3.34, "r²SCAN_gap_with_the_coupling_eV": 3.33, "valence_top_at": "near k = (0.5, 0, −0.04)", "conduction_bottom_at": "near k = (0.42, 0, 0.25)", "valence_spin_splitting_meV": 2, "conduction_spin_splitting_meV": 13}, "ground_state": {"method": "r²SCAN", "program": "dft", "energy_above_hull_meV_per_atom": 0, "magnetic_order": "none"}, "notes_on_the_results": {"notes": ["Without the coupling, neither edge is a threefold level that lies clear of the other bands, so no split-off energy is given.", "Spins at the valence edge: the band's two branches lie 1.8 meV apart. The edge is a valley away from the k-points at which time reversal makes them meet, so it has no linear coefficient.", "Spins at the conduction edge: the band's two branches lie 13 meV apart, with their spins along [0 1 0]. The edge is a valley away from the k-points at which time reversal makes them meet, so it has no linear coefficient."]}, "run_times": {"this_property": ["r²SCAN+SOC single point with band energies (28 atoms, 24 k-points, with a search for the band edges over many further k-points): 93 s on 16 vCPUs (AMD EPYC)."]}}